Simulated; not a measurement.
{"formula": "SrNi2BiSb", "space_group": "P2_1/m", "property": "optical response and colour of a metal", "method": {"name": "r²SCAN", "program": "dft", "known_error": "In our tests on 21 metals, its reflectance near 633 nm missed the measured one by 4 percentage points in the median, but by 19 to 28 in copper, TiN and AuAl₂, and in an earlier test by 38 in VN."}, "notes": ["The spectrum is that of independent particles, without local fields or spin–orbit coupling. The free electrons' damping isn't calculated, but taken as 0.1 eV. The transitions between bands are smeared by 0.1 eV, and their lifetimes, which would smooth peaks and dips, are left out.", "A reflectance is a flat surface's at normal incidence, and the colour is that of its mirror reflection in daylight. They and ε are means over polarisations. The film is free-standing and has that mean ε, and the sunlight is AM1.5G. The sphere is far smaller than the wavelength, and a value for a range is a mean over photon energy. The dip is the lowest clear local minimum from 390 to 750 nm, and its place is only rough.", "The lowest plasmon is taken as the first energy at which ε₁ rises through zero with an ε₂ under 2, or under 5 if that zero is sharp. The strongest peak of energy loss can lie far higher. Over 8 eV ε₁ often grazes zero, so the plasmon can be many eV wide, and another zero could have counted. Its energy hasn't been tested against measurement."], "values": {"unscreened_plasma_energy_of_free_electrons_eV": 3.66, "least_unscreened_plasma_energy_over_polarisations_eV": 2.19, "polarisation_of_plasmon_and_onset": "in the direction in which the crystal conducts best", "lowest_plasmon_eV": 13.79, "interband_onset_eV": null, "reflectance_percent": {"450 nm": 34, "550 nm": 34, "633 nm": 47, "650 nm": 49}, "permittivity_at_633_nm": {"ε1": -2.6, "ε2": 8.3}, "dip_in_reflectance": {"wavelength_nm": 480, "reflectance_percent": 31}, "interband_ε2": {"0.5 eV": 74, "0.75 eV": 41, "1 eV": 28, "1.25 eV": 15, "1.5 eV": 12, "2 eV": 7.8, "3 eV": 11, "5 eV": 6.1}, "plasmonic_quality_−ε1/ε2_at_633_nm": 0.31, "colour_CIELAB": {"L*": 66, "a*": 10, "b*": 2, "C*": 10}, "sunlight_absorbed_by_an_opaque_piece_percent": 44, "daylight_through_a_10_nm_film_percent": 49, "width_of_hyperbolic_range_eV": 0.0, "absorption_of_a_small_sphere_in_water_um2_per_um3": {"400 to 700 nm": 20, "700 to 1350 nm": 8.6}, "mean_interband_ε2_from_800_to_2500_nm": 30}, "structure": {"cell": {"a": 4.597, "b": 4.568, "c": 10.307, "beta": 90.74}, "sites": [["Sr", "2e", 0.2476, 0.25, 0.2332], ["Ni", "2e", 0.2517, 0.25, 0.6355], ["Ni", "2e", 0.7776, 0.25, 0.0001], ["Bi", "2e", 0.7497, 0.25, 0.5005], ["Sb", "2e", 0.2644, 0.25, 0.8807]], "relaxed_in": "r²SCAN", "starting_structure": "a calculated one, made by putting other elements into a structure from the Materials Project or the Crystallography Open Database and relaxing it with the learned potential PET-OMat"}, "ground_state": {"method": "r²SCAN", "program": "dft", "energy_above_hull_meV_per_atom": 60, "magnetic_order": "none"}, "notes_on_the_results": {"notes": ["The free electrons' plasma energy is 3.66 eV (4.2 along b, 4.2 along a and 2.2 along c). The plasmon is given for light polarised in the direction in which the crystal conducts best. That polarisation's ε₁ first rises through zero at 2.12 eV, but with an ε₂ of 8.0 that is too damped to count as a plasmon. The lowest zero that is sharp, or has little loss, is the plasmon at 13.79 eV.", "Up to 8 eV, the mean ε₂ of the transitions between bands has local peaks of 14 at 3.2 eV and 9.8 at 5.8 eV. For light polarised in the direction in which the crystal conducts best, the ε₂ of the transitions between bands is already over 1 at 0.3 eV, the lowest energy that is looked at, so no onset is given. A clear window, in which it stays under 1 just above the plasmon, is looked for only where the plasmon lies under 5 eV.", "At 633 nm, depending on the polarisation, the reflectance runs from 41 to 50%, a contrast of 9 points.", "Between 0.5 and 5 eV, a small sphere of it in water absorbs with its most prominent peak at 4.96 eV, where its cross-section for each volume is 63 μm² per μm³ and ε is −0.18 + 6.8i for the polarisation that absorbs most. The sphere's plasmon needs ε₁ near −3.5 and a small ε₂.", "From 3.20 eV to 4.24 eV, ε₁ is negative for one polarisation and positive for another, and that is the widest of several such stretches. But to count as hyperbolic it has to be larger in size than ε₂ in both, and no such range is 0.05 eV wide. Within that stretch it comes nearest at 3.40 eV, where ε is −2.7 + 11i along a and 3.1 + 12i along c."]}, "run_times": {"this_property": ["r²SCAN single point with independent-particle optics (10 atoms, 294 k-points, 147-point k-mesh for the optics, 170 bands, k·p interpolation between the k-points): 48 s on 16 vCPUs (AMD EPYC)."]}}